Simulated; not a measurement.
{"formula": "BaCa4Mg2", "space_group": "Cmmm", "property": "electric field gradients and quadrupole couplings", "method": {"name": "r²SCAN", "program": "dft", "known_error": "In our tests on 74 crystals, none a known magnet or with a U, 83 quadrupole couplings lay typically 10% from the measured ones, but small ones can be far off, and in four salts with nearly degenerate d orbitals Fe's Mössbauer splittings were mostly 1.6 to 3 times too large."}, "notes": ["The gradients are for atoms at rest. Vzz is the tensor's principal value of largest size. A coupling is the size of eQVzz/h, for the isotope's tabulated quadrupole moment Q (Stone, IAEA, INDC(NDS)-0833, 2021). A site's number counts its element's sites in the structure's order.", "The gradients are those of the magnetic state, whose order, uneven filling of the orbitals or slight distortion can give a site a gradient or an asymmetry that the structure's symmetry forbids. Where it makes a site's atoms differ, the largest is given. An NQR line leaves out the hyperfine field of that order, which would split it."], "caution": "Some of these results are doubtful; see the notes after them.", "structure": {"cell": {"a": 5.309, "b": 20.738, "c": 5.359}, "sites": [["Ba", "2a", 0, 0, 0], ["Ca", "4i", 0, 0.322, 0], ["Ca", "4j", 0, 0.1796, 0.5], ["Mg", "4j", 0, 0.4277, 0.5]], "relaxed_in": "r²SCAN", "starting_structure": "a calculated one from the Alexandria database"}, "values": {"sites": {"Ba": {"Vzz_1e21_V_per_m2": 1.36, "asymmetry": 0.36, "isotope": "137Ba", "quadrupole_coupling_size_MHz": 7.75, "highest_NQR_line_MHz": 3.96}, "Ca1": {"Vzz_1e21_V_per_m2": 0.79, "asymmetry": 0.26, "isotope": "43Ca", "quadrupole_coupling_size_MHz": 0.783, "highest_NQR_line_MHz": 0.167}, "Ca2": {"Vzz_1e21_V_per_m2": 0.79, "asymmetry": 0.32, "isotope": "43Ca", "quadrupole_coupling_size_MHz": 0.782, "highest_NQR_line_MHz": 0.166}, "Mg": {"Vzz_1e21_V_per_m2": -0.89, "asymmetry": 0.05, "Vzz_axis": "along b (towards a neighbouring Mg)", "isotope": "25Mg", "quadrupole_coupling_size_MHz": 4.28, "highest_NQR_line_MHz": 1.28}}}, "ground_state": {"method": "r²SCAN", "program": "dft", "energy_above_hull_meV_per_atom": 94, "magnetic_order": "ferromagnetic", "kind_of_order_is_decided_in_this_method": false}, "notes_on_the_results": {"notes": ["At Ba, Ca1 and Ca2, a coarser mesh of k-points may change the gradient by up to a quarter, or by 0.04 × 10²¹ V/m² where it is small.", "The remaining notes are on the crystal's structure and ground state.", "The magnetic order is undecided, since no order with opposed spins was tried. DFT often gives a metal weak moments that the real one lacks, so this one's may not be real."]}, "run_times": {"this_property": ["r²SCAN single point with electric field gradients, 2 runs (7 atoms, spin-polarised): 50 s (630 k-points) and 93 s (1,440 k-points) on 16 vCPUs (AMD EPYC)."]}}